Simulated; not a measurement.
{"formula": "K2Te", "space_group": "Fm-3m", "property": "point defect", "of": {"defect": "F on Te's site"}, "method": {"name": "DD-RSH-CAM supercell at one k-point, with the atoms held where r²SCAN+rVV10 left them after a search in PBEsol, and corrected for its size", "program": "VASP 6.6.1, with our DFT code for the band gap and the permittivities, and pydefect 0.10.1 for the correction", "known_error": "Seventeen donors' levels were 0.19 eV from measured ones on average, but the six deeper than 0.1 eV were 0.4 off and the worst 1.7."}, "notes": ["Charges from +1 to −1 were calculated, in a supercell of 48 atoms whose images lie 14.1 Å apart. There, at one mean-value k-point, away from Γ, VASP relaxed twelve defect structures with PBEsol, and then, with r²SCAN+rVV10, the best at each charge that the defect held. A relaxation stops, often at its first step in the second functional, once it is predicted to gain under 4 meV more in the first or 8 meV in the second, and that gain is counted. One that runs out of steps may have up to 50 meV left. The size correction (after Kumagai and Oba) uses a static permittivity of 5.4.", "The remaining notes are on the crystal's structure and ground state.", "The gap in r²SCAN+rVV10 is typically 20 to 30% too narrow, by our tests.", "With spin–orbit coupling a gap in r²SCAN+rVV10 is usually too narrow, so it needn't be nearer the real one than the gap without."], "caution": "Some of these results are doubtful; see the notes after them.", "values": {"host_band_gap_eV": 4.23, "stable_charges": [1, 0, -1], "transition_levels": [{"charges": "+1/0", "above_valence_band_eV": 2.99, "below_conduction_band_eV": 1.25}, {"charges": "0/-1", "above_valence_band_eV": 3.91, "below_conduction_band_eV": 0.33}]}, "structure": {"cell": {"a": 8.12}, "sites": [["K", "8c", 0.25, 0.25, 0.25], ["Te", "4a", 0, 0, 0]], "relaxed_in": "r²SCAN+rVV10", "starting_structure": "a measured one from the Crystallography Open Database"}, "ground_state": {"method": "r²SCAN+rVV10", "program": "our DFT code", "energy_above_hull_meV_per_atom": 0, "magnetic_order": "none"}, "notes_on_the_results": {"notes": ["VASP then ran DD-RSH-CAM on three of the defect's structures and on the perfect cell, with the atoms held. Those are the states that were stable in r²SCAN or might become so, and the hybrid hasn't tested any other charge. The valence-band top is the perfect cell's highest level, moved by r²SCAN's step from its k-point to the true top, and the gap of 4.2 eV is DD-RSH-CAM's by our DFT code. These values leave out spin–orbit coupling, which narrows the ground state's gap by 0.21 eV. DD-RSH-CAM's share of exact exchange falls from 100% at short range to 31% at long range, which is the inverse of the crystal's electronic permittivity, and is half way between at 0.5 Å.", "As the Fermi level rises through the gap, the defect's charge goes from +1 to 0, then −1. (+1/0) lies 2.99 eV above the valence-band top and 1.25 eV below the conduction-band bottom. (0/−1) lies 3.91 eV above the valence-band top and 0.33 eV below the conduction-band bottom.", "Counting from the valence-band top, the study from r²SCAN+rVV10's energies, in HSE06's gap of 3.0 eV, has (+1/0) at 2.07 eV. That puts (+1/0) 0.93 eV below HSE06's conduction-band bottom.", "At a charge of +1, it has 4 K at 2.70 Å, where Te had 8 K at 3.52 Å (of which 4 K are now 4.85 Å away), and lies 1.4 Å off the site. At a charge of 0, with one unpaired electron and 55% of the atoms' spin on four K, it has 4 K at 2.62 Å, where Te had 8 K at 3.52 Å (of which 4 K are now 5.12 Å away), and lies 2.0 Å off the site. At a charge of −1, it has 4 K at 2.60 Å, where Te had 8 K at 3.52 Å (of which 4 K are now 5.25 Å away), and lies 2.2 Å off the site.", "At a charge of 0 and −1 it has moved so far that it is really an interstitial beside a vacancy. Only the nearest neighbours are listed, so longer bonds may be left out.", "Another form of this crystal is 1 meV per atom lower, so this one may be unstable to a distortion that this supercell can't hold."]}, "run_times": {"this_property": ["Our DFT code, r²SCAN DFPT permittivity and Born charges with their ground state (3 atoms, 5×5×5 k-mesh, further k-points of its own for the field's response): 7 s on 4 vCPUs (AMD EPYC).", "Our DFT code, RPA@r²SCAN dielectric matrix at one q-point with its ground state (3 atoms, 4 k-points, 1,201 empty bands, 150 eV screening cutoff): 8 s on 16 vCPUs (Intel Xeon).", "Our DFT code, DD-RSH-CAM single point (3 atoms, 4×4×4 k-mesh): 6 s on 16 vCPUs (AMD EPYC).", "Our DFT code, DD-RSH-CAM's screened stand-in single point with band energies (3 atoms, 4×4×4 k-mesh, bands at 1 k-point): 6 s on 16 vCPUs (AMD EPYC).", "Our DFT code, r²SCAN single point, 2 runs (3 atoms): 4 s (4×4×4 k-mesh) and 4 s (7×7×7 k-mesh) on 4 vCPUs (AMD EPYC).", "Our DFT code, r²SCAN single point with band energies, 2 runs (3 atoms, 4×4×4 k-mesh): 3 s (bands at 12 k-points) and 4 s (bands at 33 k-points) on 4 vCPUs (AMD EPYC).", "Our DFT code, HSE06 single point with band energies (3 atoms, 4×4×4 k-mesh, bands at 1 k-point): 10 s on 16 vCPUs (AMD EPYC).", "Our DFT code, r²SCAN single point with band energies (3 atoms, 5×5×5 k-mesh, bands at 4 k-points): 5 s on 4 vCPUs (AMD EPYC).", "Our DFT code, r²SCAN DFPT Γ-point phonons, permittivity and Born charges with their ground state (3 atoms, 5×5×5 k-mesh, further k-points of its own for the field's response): 17 s on 4 vCPUs (AMD EPYC).", "pydefect, finite-size charge corrections, 12 runs: 2 s each on 4 vCPUs, summing to 24 s.", "Its runs, timed or not, include those on the perfect crystal, and the semilocal search for the defect's structures."]}}